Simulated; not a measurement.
{"formula": "Bi3InSn2Se8", "space_group": "C2/m", "property": "point defect", "of": {"defect": "Zr on Bi's site", "site": ["Bi", "2a", 0, 0, 0]}, "method": {"name": "HSE06 supercell at one k-point, with the atoms held where r²SCAN+rVV10 left them after a search in PBEsol, and corrected for its size", "program": "VASP 6.6.1, with our DFT code for the band gap and the permittivities, and pydefect 0.10.1 for the correction", "known_error": "Twenty donors' levels were 0.13 eV from measured ones on average, but the eight deeper than 0.1 eV were 0.3 off and the worst 1.2."}, "notes": ["Charges from +1 to −1 were calculated, in a supercell of 70 atoms whose images lie 12.4 Å apart. There, at one mean-value k-point, away from Γ, VASP relaxed eleven defect structures with PBEsol, and then, with r²SCAN+rVV10, the best at each charge that the defect held. A relaxation stops, often at its first step in the second functional, once it is predicted to gain under 4 meV more in the first or 8 meV in the second, and that gain is counted. One that runs out of steps may have up to 50 meV left. The size correction (after Kumagai and Oba) uses a static permittivity of 26 to 69 by axis. Of two sites it is on the one that is lowest at a charge of +1, by 0.06 eV in PBEsol. Its other charges were started only there, and on another site its levels may differ.", "Only the nearest neighbours are listed, so longer bonds may be left out.", "A shallow level's depth isn't the hybrid's own, since the model takes its mass and permittivity from the study in r²SCAN.", "The remaining notes are on the crystal's structure and ground state.", "Without spin–orbit coupling, the gap in r²SCAN+rVV10 of a compound of Pb, Bi or Po can be far wider than the real one, as it is in PbTe and Bi₂Te₃.", "With spin–orbit coupling a gap in r²SCAN+rVV10 is usually too narrow, so it needn't be nearer the real one than the gap without."], "caution": "Some of these results are doubtful; see the notes after them.", "values": {"host_band_gap_eV": 0.65, "stable_charges": [1, 0], "transition_levels": [{"charges": "+1/0", "above_valence_band_eV": 0.65, "below_conduction_band_eV": 0.0, "kind": "shallow donor"}]}, "structure": {"cell": {"a": 13.636, "b": 4.123, "c": 15.429, "beta": 114.09}, "sites": [["Bi", "2a", 0, 0, 0], ["Bi", "4i", 0.3495, 0, 0.1396], ["In", "2d", 0, 0.5, 0.5], ["Sn", "4i", 0.2819, 0, 0.6428], ["Se", "4i", 0.0028, 0, 0.1918], ["Se", "4i", 0.1184, 0, 0.4648], ["Se", "4i", 0.3354, 0, 0.9365], ["Se", "4i", 0.3397, 0, 0.3209]], "relaxed_in": "r²SCAN+rVV10", "starting_structure": "a calculated one from the Open Quantum Materials Database"}, "ground_state": {"method": "r²SCAN+rVV10", "program": "our DFT code", "energy_above_hull_meV_per_atom": 8, "magnetic_order": "none"}, "notes_on_the_results": {"notes": ["VASP then ran HSE06 on two of the defect's structures and on the perfect cell, with the atoms held. Those are the states that were stable in r²SCAN or might become so, with any other spin that lay lowest in PBEsol but that neither of the two could hold, and the hybrid hasn't tested any other charge. The valence-band top is the perfect cell's highest level, moved by r²SCAN's step from its k-point to the true top, and the gap of 0.7 eV is HSE06's by our DFT code. Spin–orbit coupling is left out, and may narrow that gap by up to about 1 eV.", "As the Fermi level rises through the gap, the defect's charge goes from +1 to 0. (+1/0) is shallow: no deeper state of its electron was found, and a hydrogen-like model with a calculated band mass of 0.18 free-electron masses binds it by under 0.01 eV. No negative state was found to be stable in the gap.", "Counting from the valence-band top, the study from r²SCAN+rVV10's energies, in the same gap, has (+1/0) shallow, under 0.01 eV from the conduction-band bottom by a hydrogen-like model.", "At a charge of +1, it has 6 Se at 2.71 to 2.76 Å, where Bi had 6 Se at 2.91 to 2.94 Å.", "In HSE06 some of the charge is in a band at a charge of 0, so that state is left out.", "Where Zr has a partly filled d or f shell, its levels are less sure, since its structures and spins come from semilocal functionals, and a hybrid too can misplace such a shell. At a charge of −1 the extra electrons spread widely from each of the search's usual starting structures that settled in PBEsol, whose conduction band lies too low. So four distorted starting structures were relaxed again at a k-point where that band lies 0.22 eV higher. None gave a settled structure with those electrons localised in the gap. A DX centre isn't ruled out.", "These further numbers aren't settled. A state at a charge of 0 isn't counted, since some of the charge is in a band. If it is counted, then by HSE06's own states, at +1 and 0, (+1/0) lies 0.51 eV inside the conduction band. The energy of so spread an electron depends on the cell. At its one k-point, the perfect crystal's lowest empty level lies 0.64 eV above the conduction-band bottom, and the electron gains up to 0.07 eV by exchange with itself.", "The remaining notes are on the crystal's structure and ground state.", "Spin–orbit coupling takes the ground state's density of states at the Fermi level from 0.00 to 0.03 per eV per atom."]}, "run_times": {"this_property": ["Our DFT code, r²SCAN single point (14 atoms, 36 k-points): 12 s on 4 vCPUs (AMD EPYC).", "Our DFT code, r²SCAN single point (14 atoms, 135 k-points): 10 s on 16 vCPUs (Intel Xeon).", "Our DFT code, r²SCAN single point with band energies, 3 runs (14 atoms, 80 k-points): from 26 s (bands at 10 k-points) to 75 s (bands at 98 k-points) on 4 vCPUs (Intel Xeon), summing to 2.2 min.", "Our DFT code, r²SCAN single point with band energies, 3 runs (14 atoms): from 7 s (64 k-points, bands at 4 k-points) to 15 s (80 k-points, bands at 10 k-points) on 16 vCPUs, summing to 32 s.", "Our DFT code, HSE06 single point with band energies (14 atoms, 40 k-points, bands at 4 k-points): 3.2 min on 32 vCPUs (AMD EPYC).", "Our DFT code, r²SCAN DFPT Γ-point phonons, permittivity and Born charges with their ground state (14 atoms, 135 k-points, 270-point k-mesh for the density and further k-points of its own for the field's response): 5.9 min on 16 vCPUs (AMD EPYC).", "pydefect, finite-size charge corrections, 12 runs: 2 to 3 s each on 4 vCPUs, summing to 27 s.", "Its runs, timed or not, include those on the perfect crystal, and the semilocal search for the defect's structures."]}}